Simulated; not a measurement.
{"material": "Pm-3m FeRh(100) on I4/mmm CaO₂(001)", "family": "metals on semiconductors and insulators", "design": {"substrate": "CaO2", "film": "FeRh", "fit": 1}, "method": "One abrupt interface between two stoichiometric slabs in vacuum, at 0 K, with the film strained to the substrate. Indices are on the axes of each space group's standard setting. Each crystal was relaxed beforehand in r²SCAN+rVV10 in VASP. The learned potential PET-MAD ranked its faces and endings, and with D3 chose the arrangement, and but for magnetic metals and some other magnets set the film's thinning and inner displacements and each slab's far face, which DFT holds as they are. r²SCAN+rVV10 in our DFT code (PAW, 480 eV, dipole correction) relaxed up to 6 Å on each side of the interface, and the same atoms of each slab alone, for up to three pairs of endings. The values are those of the pair with the highest work of separation less the cost of its two cuts, which is the potential's less what the bare slabs gain in DFT. Band edges are those of the unstrained bulk crystals in HSE06, plus any spin–orbit shift from r²SCAN in VASP, lined up by the atoms' potentials in each slab's middle, and followed to the interface along any field there.", "check_against_measurements": {"summary": "The barriers were compared with published measurements on 249 pairs, whatever face was measured and with a pair's two barriers related by its measured gap, and were 0.45 eV off for electrons and 0.53 for holes (root mean square), with the largest misses on wide gaps. Their differences between two substrates under one metal beat predicting none, though for electrons only narrowly without the gaps of over 5 eV, but those between two metals on one substrate didn't: they were 0.44 eV off against 0.38, though 70% of those measured at 0.2 eV or more had the right sign. The works were compared with those of 62 pairs, mostly from liquid drops on ceramics or glass and then raised by 28% (the median by which the solid metals' calculated surface energies exceed their liquids' measured surface tensions), and were 0.76 J/m² too high on average, most of all on nitrides, SiC and diamond, and their differences were worse than predicting none (1.04 against 0.54 J/m²). The dipole is unchecked. Where two metals' barriers were calculated to differ by 0.65 eV or more, the measured difference was typically a third of that, so a ranking of metals is the calculation's, and may not hold in real contacts. The 25 electron barriers that were calculated at 0.6 eV or less, with 1.5 eV or more for holes, were 0.5 eV too low on average. About a fifth of the library was added after this comparison: most of its magnets, ordered alloys and semimetals, every crystal of over 24 atoms, and those with Pr, Nd or a noble gas. Eleven electron barriers with those metals, seven of them Cr's, were then 0.77 eV off, or 0.43 without Cr on BN, which was 2.2 eV too low. Three more were stopped unfinished.", "properties": {"electron barrier": {"bar": "missed, with an error in a change of substrate of 0.63 eV, against a bar of 0.40 and 1.31 for predicting no change", "least_change_taken_as_resolved": "0.65 eV"}, "hole barrier": {"bar": "missed, with an error in a change of substrate of 0.80 eV, against a bar of 0.40 and 1.71 for predicting no change", "least_change_taken_as_resolved": "0.8 eV"}}, "failed": {"a barrier's change between two metals on one substrate": "an error of 0.44 eV, against a bar of 0.40 and 0.38 for predicting no change", "work of separation": "an error in a change of 1.04 J/m², against a bar of 0.45 and 0.54 for predicting no change"}}, "known_limit": "Against measurements of liquid metals on crystals with a gap, this method's works of separation did worse than predicting no change. They are those of ideal, clean faces, and can be many times the measured ones, above all on diamond, SiC and nitrides. Our DFT code often warns that a k-mesh, which is shifted off Γ, lacks the crystal's symmetry. For 107 bulk crystals with that warning, the HSE06 gaps were within 0.1 eV of VASP's. Its effect on the slabs is untested.", "warnings": ["r²SCAN often makes a magnetic metal's moments too large, as it may FeRh's.", "Nothing tests how far the two crystals would react in time, or whether this interface could be grown. Other faces, endings or oxygen contents can give very different values."], "caution": "Some of these results are doubtful; see the notes after them.", "substrate": {"formula": "CaO2", "space_group": "I4/mmm", "lattice_lengths_A": [3.273, 3.273, 6.634], "face": "(001)", "cells_in_the_ending": 1, "outer_planes_before_relaxing": "O, Ca at 0.8 Å, O at 1.5 Å", "on_the_relaxed_bare_face": "each element's outermost atom lies at a depth of 0.0 Å for O and 0.8 Å for Ca", "hse06_gap_eV": 5.11, "r2scan_rvv10_gap_without_spin_orbit_coupling_eV": 3.51, "spin_orbit_coupling_included": false, "bare_ionisation_energy_eV": 6.44, "bare_electron_affinity_eV": 1.33}, "film": {"formula": "FeRh", "space_group": "Pm-3m", "lattice_lengths_A": [2.984, 2.984, 2.984], "face": "(100)", "cells_in_the_ending": 1, "outer_planes_before_relaxing": "Fe, Rh at 1.5 Å, Fe at 3.0 Å", "on_the_relaxed_bare_face": "each element's outermost atom lies at a depth of 0.0 Å for Fe and 1.5 Å for Rh", "note": "The lattice lengths are the unstrained crystal's, and the bare levels the strained film's.", "bare_work_function_eV": 3.68}, "fit": "5 cells of FeRh(100) on 4 of CaO₂(001), with [02-1] along [100], in 42.9 Å² and 112 atoms; the film is strained by −1.9% and −1.9% in the plane and +2.1% along its normal", "values": {"electron_barrier_eV": 3.99, "hole_barrier_eV": 1.12, "work_of_separation_J_per_m2": 5.55, "shortest_distance_across_A": 1.84, "interface_dipole_eV": -1.64}, "standard_errors": {}, "definitions": {"electron_barrier_eV": "The substrate's conduction edge less the Fermi level.", "hole_barrier_eV": "The Fermi level less the substrate's valence edge.", "work_of_separation_J_per_m2": "The energy to part the interface into two relaxed slabs, with the film still strained.", "shortest_distance_across_A": "The shortest distance between an atom of the substrate and one of the film.", "interface_dipole_eV": "How far joining raises the film's levels against the substrate's, from where a common vacuum level puts them."}, "search": ["the learned potential PET-MAD, with D3's dispersion, relaxed 32 placings of 2 pairs of endings, and has a work of separation of 7.75 J/m² for this one", "CaO₂ ends, before relaxing and in one cell of its face, in O, Ca at 0.8 Å, O at 1.5 Å", "FeRh ends, before relaxing and in one cell of its face, in Fe, Rh at 1.5 Å, Fe at 3.0 Å", "the potential has no spin, and was given V in place of Fe", "in the search, magnetic FeRh kept its bulk's structure throughout"], "other_endings": [], "bonding": "shortest distance across 1.84 Å (Fe–O, the film's atom first); contacts within 1.17 times their covalent radii and 0.7 Å of both atoms' shortest: Fe–O 30.3 per nm² at 1.84–2.24 Å, Rh–O 4.7 per nm² at 2.20–2.24 Å", "magnetism": ["bulk FeRh is ferromagnetic, with 3.4 µB on Fe and 1.1 µB on Rh and 4.4 µB for each formula unit, which came lowest from 4 collinear starts in VASP's r²SCAN before it was relaxed, by 55 meV for each magnetic atom; longer and non-collinear orders weren't tried, and the real crystal's may differ", "in our DFT code's spheres, which differ from VASP's, its magnetic atoms nearest the interface have 3.2 to 3.3 µB on Fe, against 3.4 µB on Fe at the bare face; inside the slab they have 3.4 µB on Fe", "with spins started as in the bulk, the joined cell has 92.5 µB, and its parts 90.0"], "moments_of_the_structures_atoms_bohr_magnetons": [-0.0, -0.0, 0.0, -0.0, 0.0, 0.0, 0.0, 0.0, 0.0, 0.0, 0.0, -0.0, 0.0, 0.0, 0.0, 0.02, 0.0, 0.28, 0.0, 0.0, -0.0, 0.0, -0.0, 0.0, -0.0, 0.0, 0.0, 0.0, 0.0, -0.0, 0.0, -0.0, 0.0, 0.21, 0.0, 0.3, -0.0, -0.0, 0.0, -0.0, -0.0, -0.0, -0.0, -0.0, 0.0, 0.0, 0.0, 0.0, 0.0, 0.0, 0.0, 0.01, 0.0, 0.31, 0.0, -0.0, -0.0, -0.0, 0.0, -0.0, -0.0, -0.0, 0.0, 0.0, 0.0, 0.0, 0.0, 0.0, 0.0, 0.02, 0.0, 0.28, 1.19, 3.43, 1.13, 3.41, 1.12, 3.42, 1.05, 3.21, 1.19, 3.43, 1.12, 3.42, 1.11, 3.42, 1.03, 3.33, 1.19, 3.43, 1.12, 3.41, 1.11, 3.42, 1.06, 3.19, 1.19, 3.43, 1.13, 3.42, 1.12, 3.42, 1.06, 3.26, 1.19, 3.43, 1.12, 3.42, 1.11, 3.42, 1.11, 3.3], "structure": {"cell_A": [[6.546, 0.0, 0.0], [0.0, 6.546, 0.0], [0.0, 0.0, 44.8]], "symbols": "O Ca O O Ca O O Ca O O Ca O O Ca O O Ca O O Ca O O Ca O O Ca O O Ca O O Ca O O Ca O O Ca O O Ca O O Ca O O Ca O O Ca O O Ca O O Ca O O Ca O O Ca O O Ca O O Ca O O Ca O Rh Fe Rh Fe Rh Fe Rh Fe Rh Fe Rh Fe Rh Fe Rh Fe Rh Fe Rh Fe Rh Fe Rh Fe Rh Fe Rh Fe Rh Fe Rh Fe Rh Fe Rh Fe Rh Fe Rh Fe", "substrate_atoms": 72, "positions_from_the_learned_potential_A": [[6.54, 6.54, 6.91], [1.63, 1.63, 7.73], [6.55, 6.54, 8.42], [1.62, 1.64, 10.27], [6.54, 0.0, 11.03], [1.64, 1.64, 11.77], [0.0, 0.0, 13.58], [1.64, 1.64, 14.34], [0.0, 0.0, 15.09], [1.64, 1.64, 16.9], [0.0, 0.0, 17.65], [1.64, 1.64, 18.4], [0.0, 0.0, 20.22], [1.65, 1.62, 21.19], [0.1, 6.44, 21.7], [1.64, 1.62, 23.62], [6.48, 0.07, 23.97], [3.16, 0.93, 26.12], [6.54, 3.26, 6.91], [1.63, 4.9, 7.73], [6.55, 3.27, 8.42], [1.62, 4.91, 10.27], [6.54, 3.27, 11.03], [1.64, 4.91, 11.77], [0.0, 3.27, 13.58], [1.64, 4.91, 14.34], [0.0, 3.27, 15.09], [1.64, 4.91, 16.9], [0.0, 3.27, 17.65], [1.64, 4.91, 18.4], [0.0, 3.27, 20.22], [1.64, 4.9, 20.64], [0.12, 3.35, 21.7], [1.62, 4.93, 25.5], [6.47, 3.19, 23.96], [4.16, 3.4, 26.13], [3.27, 6.54, 6.91], [4.91, 1.63, 7.73], [3.27, 6.54, 8.42], [4.9, 1.64, 10.27], [3.26, 0.0, 11.03], [4.91, 1.64, 11.77], [3.27, 0.0, 13.58], [4.91, 1.64, 14.34], [3.27, 0.0, 15.09], [4.91, 1.64, 16.9], [3.27, 0.0, 17.65], [4.91, 1.64, 18.4], [3.27, 0.0, 20.22], [4.91, 1.63, 20.99], [3.19, 6.43, 21.7], [4.92, 1.62, 23.52], [3.37, 0.06, 23.97], [5.62, 6.42, 26.12], [3.27, 3.26, 6.91], [4.91, 4.9, 7.73], [3.27, 3.27, 8.42], [4.9, 4.91, 10.27], [3.26, 3.27, 11.03], [4.91, 4.91, 11.77], [3.27, 3.27, 13.58], [4.91, 4.91, 14.34], [3.27, 3.27, 15.09], [4.91, 4.91, 16.9], [3.27, 3.27, 17.65], [4.91, 4.91, 18.4], [3.27, 3.27, 20.22], [4.92, 4.9, 21.18], [3.2, 3.35, 21.7], [4.92, 4.9, 23.62], [3.36, 3.17, 23.97], [0.07, 2.37, 26.11], [2.28, 0.36, 37.89], [2.94, 2.32, 36.37], [2.28, 0.36, 34.84], [2.94, 2.32, 33.32], [2.28, 0.36, 31.8], [2.94, 2.32, 30.27], [2.28, 0.36, 28.75], [2.94, 2.32, 27.22], [3.59, 4.29, 37.89], [4.25, 6.25, 36.37], [3.59, 4.29, 34.84], [4.25, 6.25, 33.32], [3.59, 4.29, 31.8], [4.25, 6.25, 30.27], [3.59, 4.29, 28.75], [4.25, 6.25, 27.22], [6.21, 5.6, 37.89], [0.32, 1.01, 36.37], [6.21, 5.6, 34.84], [0.32, 1.01, 33.32], [6.21, 5.6, 31.8], [0.32, 1.01, 30.27], [6.21, 5.6, 28.75], [0.32, 1.01, 27.22], [0.97, 2.98, 37.89], [1.63, 4.94, 36.37], [0.97, 2.98, 34.84], [1.63, 4.94, 33.32], [0.97, 2.98, 31.8], [1.63, 4.94, 30.27], [0.97, 2.98, 28.75], [1.63, 4.94, 27.22], [4.9, 1.67, 37.89], [5.55, 3.63, 36.37], [4.9, 1.67, 34.84], [5.55, 3.63, 33.32], [4.9, 1.67, 31.8], [5.55, 3.63, 30.27], [4.9, 1.67, 28.75], [5.55, 3.63, 27.22]], "relaxed_positions_A": [[6.54, 6.54, 6.91], [1.63, 1.63, 7.73], [6.55, 6.54, 8.42], [1.62, 1.64, 10.27], [6.54, 0.0, 11.03], [1.64, 1.64, 11.77], [0.0, 0.0, 13.58], [1.64, 1.64, 14.34], [0.0, 0.0, 15.09], [1.64, 1.64, 16.9], [0.0, 0.0, 17.65], [1.64, 1.64, 18.4], [0.0, 0.0, 20.22], [1.64, 1.63, 21.21], [0.1, 6.43, 21.7], [1.64, 1.63, 23.61], [6.45, 0.09, 24.04], [3.51, 1.04, 25.99], [6.54, 3.26, 6.91], [1.63, 4.9, 7.73], [6.55, 3.27, 8.42], [1.62, 4.91, 10.27], [6.54, 3.27, 11.03], [1.64, 4.91, 11.77], [0.0, 3.27, 13.58], [1.64, 4.91, 14.34], [0.0, 3.27, 15.09], [1.64, 4.91, 16.9], [0.0, 3.27, 17.65], [1.64, 4.91, 18.4], [0.0, 3.27, 20.22], [1.64, 4.91, 20.63], [0.1, 3.38, 21.68], [1.63, 4.91, 24.85], [6.57, 3.24, 23.9], [3.69, 4.16, 26.71], [3.27, 6.54, 6.91], [4.91, 1.63, 7.73], [3.27, 6.54, 8.42], [4.9, 1.64, 10.27], [3.26, 0.0, 11.03], [4.91, 1.64, 11.77], [3.27, 0.0, 13.58], [4.91, 1.64, 14.34], [3.27, 0.0, 15.09], [4.91, 1.64, 16.9], [3.27, 0.0, 17.65], [4.91, 1.64, 18.4], [3.27, 0.0, 20.22], [4.91, 1.63, 21.07], [3.19, 6.43, 21.68], [4.92, 1.63, 23.44], [3.27, 0.03, 23.91], [6.16, 5.86, 26.68], [3.27, 3.26, 6.91], [4.91, 4.9, 7.73], [3.27, 3.27, 8.42], [4.9, 4.91, 10.27], [3.26, 3.27, 11.03], [4.91, 4.91, 11.77], [3.27, 3.27, 13.58], [4.91, 4.91, 14.34], [3.27, 3.27, 15.09], [4.91, 4.91, 16.9], [3.27, 3.27, 17.65], [4.91, 4.91, 18.4], [3.27, 3.27, 20.22], [4.91, 4.91, 21.18], [3.19, 3.37, 21.7], [4.91, 4.91, 23.75], [3.39, 3.17, 24.05], [-0.27, 2.38, 25.99], [2.31, 0.42, 38.0], [2.96, 2.38, 36.47], [2.31, 0.42, 34.95], [2.96, 2.38, 33.43], [2.31, 0.41, 31.91], [2.95, 2.36, 30.35], [2.29, 0.38, 28.85], [3.0, 2.28, 27.26], [3.62, 4.34, 38.0], [4.27, 6.31, 36.47], [3.62, 4.34, 34.95], [4.27, 6.31, 33.43], [3.62, 4.34, 31.89], [4.27, 6.3, 30.35], [3.6, 4.33, 28.91], [4.18, 6.28, 27.13], [6.24, 5.65, 38.0], [0.35, 1.07, 36.47], [6.24, 5.65, 34.95], [0.35, 1.07, 33.43], [6.24, 5.66, 31.89], [0.36, 1.09, 30.35], [6.25, 5.67, 28.91], [0.32, 1.19, 27.25], [1.0, 3.03, 38.0], [1.66, 5.0, 36.47], [1.0, 3.03, 34.95], [1.66, 5.0, 33.43], [1.0, 3.04, 31.9], [1.66, 5.0, 30.37], [1.02, 3.07, 28.85], [1.59, 4.94, 26.69], [4.93, 1.72, 38.0], [5.58, 3.69, 36.47], [4.93, 1.72, 34.95], [5.58, 3.69, 33.43], [4.93, 1.72, 31.9], [5.58, 3.7, 30.34], [4.92, 1.72, 28.92], [5.69, 3.75, 27.11]], "largest_force_eV_per_A": 0.094}, "notes_on_the_results": {"warnings": ["Real FeRh is ferromagnetic only above about 370 K, and an antiferromagnet below that (Barton et al., Sci. Rep. 7, 44397).", "The joined cell has rearranged, moving an atom of O in CaO₂ by 3.1 Å, and another search could end elsewhere.", "The crystals have begun to react or mix, and the values include that. These atoms have lost at least half of their shortest bonds to their own crystal, and are bonded to the other: 5 O of CaO₂ (from O to Fe).", "Relaxation hadn't settled in the joined cell (0.09 eV/Å)."]}, "run_times": ["structure search with the learned potential PET-MAD and D3 (112 atoms): 266 s on 16 vCPUs (AMD EPYC).", "r²SCAN+rVV10 potentials and edges of a bulk crystal in our DFT code (3 atoms): 4 s on 16 vCPUs (AMD EPYC).", "HSE06 band edges of a bulk crystal in our DFT code (3 atoms): 6 s on 16 vCPUs (AMD EPYC).", "r²SCAN+rVV10 relaxation of a slab in our DFT code, 5 runs (40 to 112 atoms): 86 to 4,293 s each on 16 vCPUs (AMD EPYC, Intel Xeon).", "r²SCAN+rVV10 single point of a slab in our DFT code (112 atoms): 442 s on 60 vCPUs (AMD EPYC).", "r²SCAN+rVV10 single point of a slab in our DFT code, 2 runs (40 to 72 atoms): 114 to 115 s each on 16 vCPUs (AMD EPYC)."]}